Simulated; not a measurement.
{"formula": "Ba2MoF8", "space_group": "C2/m", "property": "phonon spectrum", "method": {"name": "harmonic phonons by finite displacements in r²SCAN+U", "program": "Our DFT code for the forces and phonopy 4.13 for the interpolation, with our own scripts for the force constants and sums", "known_error": "In our tests of r²SCAN, 11 of 136 crystals with a measured structure had an imaginary mode, and in 7 crystals whose lowest mode was at 20i to 73i cm⁻¹, VASP's lay within 9 cm⁻¹ of it."}, "notes": ["The force constants are from frozen waves at 6 distinct wavevectors, on a superlattice that is at least 9 Å across.", "The LO–TO splitting is from Born charges and ε∞ found by perturbation theory in our DFT code with PBEsol+U, on the crystal as relaxed in PBEsol+U, with a U of 4.38 eV on Mo, so the longitudinal modes and the highest frequency are less sure than the rest.", "The optical frequencies at Γ are without the shift of the longitudinal modes.", "The zone's boundary is listed only where a wave doubles the cell.", "The dispersion's lines are in the reciprocal axes of the conventional cell, and run from Γ up to the wave that doubles the primitive cell. A point with * is interpolated, which is least sure for the lowest branches, and can make a real mode imaginary. At ζ = 0 the longitudinal modes have their shift for that direction. On a superlattice under 10 Å across, a low mode with * can be off by half or more, as one was in our test of HfVGe.", "A negative frequency is an imaginary one.", "Wavevectors q are in the reciprocal axes of the conventional cell.", "The remaining notes are on the crystal's structure and ground state.", "The gap in r²SCAN+U may be too narrow, but a U on Mo or W can also open a gap in a crystal that is really a metal.", "r²SCAN+U can choose the wrong magnetic order, or give one to a crystal that really has none."], "caution": "Some of these results are doubtful; see the notes after them.", "values": {"has_imaginary_modes": null, "most_imaginary_frequency_cm-1": null, "most_imaginary_at": null, "highest_frequency_cm-1": null, "optical_frequencies_at_gamma_cm-1": null, "highest_longitudinal_frequency_at_gamma_cm-1": null, "frequencies_at_zone_boundary_cm-1": null, "dispersion_cm-1": null, "density_of_states": null, "mean_frequency_cm-1": null, "zero_point_energy_meV_per_atom": null, "vibrational_entropy_J_per_K_mol_atoms": null, "isochoric_heat_capacity_J_per_K_mol_atoms": null}, "structure": {"cell": {"a": 10.755, "b": 7.99, "c": 4.962, "beta": 109.28}, "sites": [["Ba", "4i", 0.3367, 0, 0.6404], ["Mo", "2a", 0, 0, 0], ["F", "4i", 0.1107, 0, 0.7652], ["F", "4i", 0.4107, 0, 0.1924], ["F", "8j", 0.1224, 0.168, 0.2492]], "relaxed_in": "r²SCAN+U (U = 2.7 eV on Mo)", "starting_structure": "a calculated one from the Alexandria database"}, "ground_state": {"method": "r²SCAN+U", "program": "our DFT code", "energy_above_hull_meV_per_atom": 26, "magnetic_order": "ferromagnetic", "kind_of_order_is_decided_in_this_method": false}, "notes_on_the_results": {"notes": ["There are imaginary modes at 6 of the 6 wavevectors that were calculated. The lowest calculated mode is 1306i cm⁻¹ at the zone-boundary point q = (1, 0, 0). It has 100% of its kinetic energy on F. F moves furthest. So the crystal, as calculated, would distort at 0 K. But the noise in the force constants is put at 3.06 eV/Å², far above the usual. With a Hubbard U that can mean that the slightest shifts rearrange the electrons, so that the forces aren't proportional to them. The size of that frequency then means little.", "The sums over the modes don't count as values, since they need every mode to be real. With every imaginary mode, which is 6.0% of all, taken as a real one of the same size, the sums over the zone give a mean frequency of 249 cm⁻¹, a zero-point energy of 46.3 meV per atom, and at 298 K an entropy of 30.4 and a heat capacity of 21.5 J/(K·mol of atoms). The lowest gap in the spectrum runs from 186 to 197 cm⁻¹.", "With a Hubbard U, so large an imaginary mode, beside unusually noisy force constants, probably means that the electrons' calculated state is itself unstable, or nearly so, to an order of charges or orbitals that its cell or symmetry leaves out. It then doesn't show that the real crystal distorts. So none of its frequencies counts as a value.", "The forces are those of its calculated ferromagnetic order at 0 K.", "The remaining notes are on the crystal's structure and ground state.", "The magnetic order is undecided, since the lowest states are too close to rank with confidence.", "The gap depends on the order: in r²SCAN+U and on the same k-points, another state, with opposed spins and no net moment, has a gap that is 0.09 eV wider."]}, "run_times": {"this_property": ["Our DFT code, r²SCAN+U single point, 92 runs (spin-polarised): from 20 s (11 atoms, 128 k-points) to 2.3 min (22 atoms, 64 k-points) on 16 vCPUs (AMD EPYC), summing to 96 min.", "Our DFT code, PBEsol+U single point, 5 runs (11 atoms, spin-polarised): from 7 s (30 k-points, light settings) to 29 s (224 k-points) on 4 vCPUs (AMD EPYC), summing to 70 s.", "Our DFT code, PBEsol+U search for the lowest filling of the orbitals, 2 runs (11 atoms, 12 k-points, spin-polarised, light settings): 7 to 36 s each on 4 vCPUs (AMD EPYC).", "Our DFT code, PBEsol+U relaxation (11 atoms, 60 k-points, spin-polarised, 6 steps): 11 s on 16 vCPUs (AMD EPYC).", "Our DFT code, PBEsol+U single point with band energies, 2 runs (11 atoms, 224 k-points, spin-polarised): 10 s (bands at 20 k-points) and 12 s (bands at 90 k-points) on 16 vCPUs (AMD EPYC).", "Our DFT code, PBEsol+U DFPT permittivity and Born charges with their ground state (11 atoms, 80 k-points, further k-points of its own for the field's response, spin-polarised): 52 s on 16 vCPUs (AMD EPYC).", "phonopy, phonon spectrum and thermal properties from given force constants (11 atoms): 3 s on 4 vCPUs (AMD EPYC).", "phonopy, phonon density of states from given force constants (11 atoms): 2 s on 4 vCPUs (AMD EPYC).", "phonopy, phonon dispersion from given force constants (11 atoms): 1 s on 4 vCPUs (AMD EPYC).", "Together these used 26 vCPU-hours."]}}